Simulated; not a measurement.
{"formula": "C22H32CuF2N4O6", "space_group": "P-1", "property": "band gap", "method": {"name": "HSE06, without phonons or spin–orbit coupling", "program": "dft", "known_error": "In our tests on nine magnetic oxides of copper, HSE06's gap was always wider than the measured one, by 1.4 eV on average."}, "notes": ["The least direct gap is taken within one spin.", "Excitations within a partly filled d shell can absorb light far below this gap.", "Coordinates of k are in the reciprocal axes of the conventional cell.", "The remaining notes are on the crystal's structure and ground state.", "r²SCAN binds monovalent Cu in oxides too weakly against divalent Cu and the metal, by about 0.1 eV for each Cu atom in our test against measurement. So it makes Cu₂O unstable against CuO and Cu, though the real one is stable.", "r²SCAN+rVV10 can choose the wrong magnetic order, or give one to a crystal that really has none."], "caution": "The crystal's structure or ground state is in some doubt; see the notes after the results.", "values": {"band_gap_eV": 3.94, "gap_type": "between opposite spins", "valence_top_at": "zone-boundary point k = (0, 0.5, −0.5)", "conduction_bottom_at": "zone-boundary point k = (0.5, −0.5, 0.5)", "least_direct_gap_eV": 4.33, "least_direct_gap_at": "zone-boundary point k = (0, 0.5, −0.5)", "sizes_of_the_largest_moments_within_atomic_spheres_μB": {"Cu": 0.7}}, "structure": {"cell": {"a": 7.002, "b": 7.154, "c": 11.942, "alpha": 103.54, "beta": 100.63, "gamma": 100.42}, "sites": [["N", "2i", 0.2073, 0.1756, 0.1474], ["N", "2i", 0.1997, 0.8725, 0.9298], ["H", "2i", -0.0264, 0.7795, 0.3738], ["H", "2i", 0.0538, 0.1394, 0.2772], ["H", "2i", 0.0583, 0.5709, 0.8608], ["H", "2i", 0.1788, 0.2577, 0.871], ["H", "2i", 0.1705, 0.531, 0.0816], ["H", "2i", 0.1888, 0.3862, 0.3026], ["H", "2i", 0.1667, 0.8357, 0.2263], ["H", "2i", 0.1866, 0.6665, 0.7658], ["H", "2i", 0.289, 0.0845, 0.1774], ["H", "2i", 0.2845, 0.833, 0.9956], ["H", "2i", 0.2974, 0.9681, 0.9027], ["H", "2i", 0.3143, 0.2543, 0.5605], ["H", "2i", 0.3639, 0.5205, 0.0075], ["H", "2i", 0.4465, 0.4319, 0.1973], ["H", "2i", 0.4443, 0.2419, 0.0716], ["H", "2i", 0.4927, 0.6916, 0.5904], ["Cu", "1a", 0, 0, 0], ["C", "2i", 0.0957, 0.2545, 0.2342], ["C", "2i", 0.0932, 0.6999, 0.8282], ["C", "2i", 0.1302, 0.7761, 0.3892], ["C", "2i", 0.2265, 0.7356, 0.4895], ["C", "2i", 0.2483, 0.4298, 0.0355], ["C", "2i", 0.2399, 0.8092, 0.3072], ["C", "2i", 0.3498, 0.3235, 0.1169], ["C", "2i", 0.4247, 0.724, 0.5102], ["C", "2i", 0.4449, 0.1647, 0.7663], ["C", "2i", 0.4401, 0.7999, 0.3244], ["C", "2i", 0.4693, 0.2451, 0.5739], ["O", "2i", 0.1076, 0.2945, 0.9355], ["O", "2i", 0.2837, 0.2206, 0.7617], ["O", "2i", 0.4827, 0.9167, 0.1578], ["F", "2i", 0.1224, 0.7049, 0.5707]], "relaxed_in": "r²SCAN+rVV10", "starting_structure": "a measured one from the Crystallography Open Database"}, "ground_state": {"method": "r²SCAN+rVV10", "program": "dft", "energy_above_hull_meV_per_atom": 185, "band_gap_eV": 1.78, "magnetic_order": "ferromagnetic", "kind_of_order_is_decided_in_this_method": false}, "notes_on_the_results": {"notes": ["The valence top is in the majority spin, and the conduction bottom in the other.", "The remaining notes are on the crystal's structure and ground state.", "Its volume ends 6% smaller than in the measured structure from which it began. The calculation leaves out thermal and zero-point expansion.", "The magnetic order is undecided, since the lowest states are too close to rank with confidence. The spins lie 7.0 Å or more apart and hardly couple, so they would be paramagnetic at all but the lowest temperatures."]}, "run_times": {"this_property": ["HSE06 single point with band energies (67 atoms, 18 k-points, bands at 6 k-points, spin-polarised): 38 s on 32 vCPUs (AMD EPYC)."]}}